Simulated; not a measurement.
{"formula": "FeCo", "space_group": "Pm-3m", "property": "dilute substitutional solute", "of": {"solute": "Cu"}, "method": {"name": "r²SCAN supercell, relaxed in a fixed cell and corrected for its strain", "program": "dft", "known_error": "In pure non-magnetic metals, plain r²SCAN missed 22 measured heats of solution by 0.13 eV on average and up to 0.5, 32 changes of volume by 0.6 Å³ and up to 3.8, with transition metals' the worst, and 18 bindings with a vacancy by 0.07 eV and up to 0.2, and all three heats at saturation were 0.3 to 0.7 eV too high; no compound was checked; no magnet was checked in this functional."}, "notes": ["One atom of Cu took the place of one of Fe or Co in a ferromagnetic supercell of 64 atoms that repeats every 9.8 Å, and the atoms were relaxed in the fixed cell. Each of two unlike sites was calculated.", "No site between the atoms was calculated. Each relaxation kept its starting symmetry, so a lower form with less would have been missed. Zero-point motion and the entropy of vibrations are left out.", "The remaining notes are on the crystal's structure and ground state.", "r²SCAN can give a metal moments that are too large, or that the real one lacks, and can choose the wrong order."], "structure": {"cell": {"a": 2.838}, "sites": [["Fe", "1a", 0, 0, 0], ["Co", "1b", 0.5, 0.5, 0.5]], "relaxed_in": "r²SCAN", "starting_structure": "a measured one from the Crystallography Open Database"}, "values": {"replaces": "Fe", "heat_of_solution_from_its_element_eV": 0.4, "chemical_potential_of_the_replaced_atom_for_that_heat_from_its_element_eV": -0.43, "heat_of_solution_at_saturation_eV": 0.4, "change_of_volume_Å3_per_solute_atom": -1.5}, "ground_state": {"method": "r²SCAN", "program": "dft", "energy_above_hull_meV_per_atom": 0, "magnetic_order": "ferromagnetic"}, "notes_on_the_results": {"notes": ["Its heat of solution on Fe is 0.40 eV, counted from fcc Cu (space group Fm-3m). That is for the growth of the host that favours the solute most, with a chemical potential, counted from the element at 0 K, of −0.43 eV for Fe, in equilibrium with solid Fe₃Co₄ from Alexandria. It would be 0.67 eV on Co, in the growth that favours each. None of the compounds of Cu that were calculated would form first in that growth, so the heat at saturation is the same. The higher that is, the less dissolves.", "Relaxing moves the nearest atoms: 8 Co by 0.04 Å outwards on average; 6 Fe by 0.04 Å inwards on average. By the cell's stress and the host's bulk modulus, each atom of Cu would shrink the crystal by 1.5 Å³, or 13% of a mean atom's volume. The Cu has next to no moment. It changes the crystal's net moment by −4.34 μB."]}, "run_times": {"this_property": ["Choice of a supercell: 4 s on 16 vCPUs (AMD EPYC).", "r²SCAN single point, 3 runs (2 atoms, 6,912 k-points, spin-polarised): 5 to 9 s each on 4 vCPUs (AMD EPYC), summing to 22 s.", "r²SCAN single point, 6 runs (64 atoms, spin-polarised): from 29 s (3×3×3 k-mesh) to 2.6 min (6×6×6 k-mesh) on 16 vCPUs (AMD EPYC), summing to 7.4 min.", "r²SCAN relaxation in a fixed cell, 4 runs (64 atoms, 3×3×3 k-mesh, spin-polarised): from 31 s (3 steps) to 51 s (2 steps) on 16 vCPUs, summing to 2.7 min.", "Together these used 2.7 vCPU-hours.", "Its runs, timed or not, include those on the perfect crystal, but not any shared ones behind its elements' energies and its competing phases."]}}